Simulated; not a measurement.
{"formula": "Sc4PdGa3", "space_group": "P4/mmm", "property": "optical response and colour of a metal", "method": {"name": "r²SCAN", "program": "dft", "known_error": "In our tests on 21 metals, its reflectance near 633 nm missed the measured one by 4 percentage points in the median, but by 19 to 28 in copper, TiN and AuAl₂, and in an earlier test by 38 in VN."}, "notes": ["The spectrum is that of independent particles, without local fields or spin–orbit coupling. The free electrons' damping isn't calculated, but taken as 0.1 eV. The transitions between bands are smeared by 0.1 eV, and their lifetimes, which would smooth peaks and dips, are left out.", "A reflectance is a flat surface's at normal incidence, and the colour is that of its mirror reflection in daylight. They and ε are means over polarisations. The film is free-standing and has that mean ε, and the sunlight is AM1.5G. The sphere is far smaller than the wavelength, and a value for a range is a mean over photon energy.", "The lowest plasmon is taken as the first energy at which ε₁ rises through zero with an ε₂ under 2, or under 5 if that zero is sharp. The strongest peak of energy loss can lie far higher. Over 8 eV ε₁ often grazes zero, so the plasmon can be many eV wide, and another zero could have counted. Its energy hasn't been tested against measurement."], "structure": {"cell": {"a": 3.339, "c": 13.253}, "sites": [["Sc", "2g", 0, 0, 0.1211], ["Sc", "2g", 0, 0, 0.3734], ["Pd", "1c", 0.5, 0.5, 0], ["Ga", "1d", 0.5, 0.5, 0.5], ["Ga", "2h", 0.5, 0.5, 0.2467]], "relaxed_in": "r²SCAN", "starting_structure": "a calculated one from the Alexandria database"}, "values": {"unscreened_plasma_energy_of_free_electrons_eV": 3.34, "least_unscreened_plasma_energy_over_polarisations_eV": 2.34, "polarisation_of_plasmon_and_onset": "across c", "lowest_plasmon_eV": 13.76, "interband_onset_eV": null, "reflectance_percent": {"450 nm": 52, "550 nm": 56, "633 nm": 56, "650 nm": 57}, "permittivity_at_633_nm": {"ε1": -1.1, "ε2": 22}, "interband_ε2": {"0.5 eV": 23, "0.75 eV": 36, "1 eV": 44, "1.25 eV": 37, "1.5 eV": 32, "2 eV": 22, "3 eV": 13, "5 eV": 10}, "plasmonic_quality_−ε1/ε2_at_633_nm": 0.05, "colour_CIELAB": {"L*": 79, "a*": -1, "b*": 3, "C*": 3}, "sunlight_absorbed_by_an_opaque_piece_percent": 42, "daylight_through_a_10_nm_film_percent": 22, "width_of_hyperbolic_range_eV": 0.0, "absorption_of_a_small_sphere_in_water_um2_per_um3": {"400 to 700 nm": 16, "700 to 1350 nm": 4.2}, "mean_interband_ε2_from_800_to_2500_nm": 36}, "ground_state": {"method": "r²SCAN", "program": "dft", "energy_above_hull_meV_per_atom": 25, "magnetic_order": "none"}, "notes_on_the_results": {"notes": ["The free electrons' plasma energy is 3.34 eV (3.7 across c and 2.3 along c). The plasmon is given for light polarised across c, where the crystal conducts best. That polarisation's ε₁ first rises through zero at 0.56 eV, but with an ε₂ of 25 that is too damped to count as a plasmon. The lowest zero that is sharp, or has little loss, is the plasmon at 13.76 eV.", "Up to 8 eV, the mean ε₂ of the transitions between bands has local peaks of 45 at 1.0 eV and 12 at 5.7 eV. For light polarised across c, the ε₂ of the transitions between bands is already over 1 at 0.3 eV, the lowest energy that is looked at, so no onset is given. A clear window, in which it stays under 1 just above the plasmon, is looked for only where the plasmon lies under 5 eV.", "At 633 nm, by axis, ε is 0.23 + 22i across c and −3.7 + 22i along c. Depending on the polarisation, it reflects 55% across c and 58% along c, a contrast of 3 points.", "The absorption of a small sphere of it in water has no strong, clear peak between 0.5 and 5 eV, but rises to 49 μm² per μm³ by 5 eV. The sphere's plasmon needs ε₁ near −3.5 and a small ε₂.", "From 0.36 eV to 0.55 eV, ε₁ is negative for one polarisation and positive for another, and that is the widest of several such stretches. But to count as hyperbolic it has to be larger in size than ε₂ in both, and no such range is 0.05 eV wide. Within that stretch it comes nearest at 0.48 eV, where ε is −17 + 26i across c and 27 + 43i along c."]}, "run_times": {"this_property": ["r²SCAN single point with independent-particle optics (8 atoms, 392 k-points, 69 empty bands, k·p interpolation between the k-points): 20 min on 4 vCPUs (AMD EPYC)."]}}